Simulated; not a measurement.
{"formula": "GdZn3As3", "space_group": "P6_3/mmc", "property": "effective masses", "method": {"name": "r²SCAN without spin–orbit coupling or phonons, as the bare bands' conductivity masses, averaged over each edge's carriers at 300 K", "program": "The DFT code and BoltzTraP2 26.3.1", "known_error": "We have no test on magnets, whose masses depend strongly on the functional."}, "notes": ["A carrier's mass is the harmonic mean over directions.", "The distance to the next band is the least at one k-point, among the states within 0.1 eV of the edge.", "The masses are averaged over magnetic domains.", "Spin–orbit coupling on its heavy atoms can change the masses markedly.", "The moments are held in their order, which a real crystal may have lost at 300 K. Another order, even of nearly the same energy, can halve or double a heavy mass.", "The remaining notes are on the crystal's structure and ground state.", "r²SCAN can choose the wrong magnetic order, or give one to a crystal that really has none."], "caution": "The crystal's structure or ground state is in some doubt; see the notes after the results.", "structure": {"cell": {"a": 4.124, "c": 20.44}, "sites": [["Gd", "2a", 0, 0, 0], ["Zn", "2c", "1/3", "2/3", 0.25], ["Zn", "4f", "1/3", "2/3", 0.6285], ["As", "2d", "1/3", "2/3", 0.75], ["As", "4f", "1/3", "2/3", 0.0848]], "relaxed_in": "r²SCAN", "starting_structure": "a calculated one, made by putting other elements into a structure from the Materials Project or the Crystallography Open Database and relaxing it with the learned potential PET-OMat"}, "values": {"electron_mass_mₑ": 0.54, "electron_masses_by_direction_mₑ": {"in the ab plane": 0.39, "along c": 1.9}, "electron_density_of_states_mass_mₑ": 1.4, "effective_density_of_conduction_states_at_300_K_per_cm3": 4e+19, "distance_to_the_next_conduction_band_of_its_spin_eV": 0.0, "hole_mass_mₑ": 0.45, "hole_masses_by_direction_mₑ": {"in the ab plane": 0.36, "along c": 0.87}, "hole_density_of_states_mass_mₑ": 0.71, "effective_density_of_valence_states_at_300_K_per_cm3": 1.5e+19, "distance_to_the_next_valence_band_of_its_spin_eV": 0.0}, "ground_state": {"method": "r²SCAN", "program": "dft", "energy_above_hull_meV_per_atom": 0, "magnetic_order": "antiferromagnetic"}, "notes_on_the_results": {"notes": ["Two bands of one spin meet at the valence top, to within 5 meV.", "The magnetic cell is twice as large as the crystal's primitive cell. That folds the bands, so the next band can be the same one, brought from another wavevector.", "The remaining notes are on the crystal's structure and ground state.", "In r²SCAN, a gap as narrow as this crystal's is often half the real one, or less."]}, "run_times": {"this_property": ["r²SCAN single point with band energies, 6 runs (28 atoms, 144 k-points, spin-polarised): from 51 s (bands at 27 k-points) to 7.0 min (bands at 320 k-points) on 16 vCPUs (Intel Xeon), summing to 22 min.", "BoltzTraP2, band interpolation and Boltzmann transport (28 atoms, 18 bands, 595 irreducible k-points): 22 s on 4 vCPUs (AMD EPYC).", "Together these used 5.8 vCPU-hours."]}}